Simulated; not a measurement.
{"material": "amorphous Hf₇₀Si₃₀ oxide", "family": "amorphous high-κ oxides", "design": {"base": "Hf", "second": "Si", "second_percent": 30, "third": null, "third_percent": 0, "fourth": null, "fourth_percent": 0, "nitrogen": 0}, "nominal_atomic_percent": {"Hf": 23.33, "O": 66.67, "Si": 10.0}, "method": "One cell of this glass, which learned potentials quenched from the melt and DFT then relaxed. One cell's values scatter about the glass's. Springs kept the hot anions from pairing. So fast a quench leaves more disorder than a real glass has, and the composition may really crystallise or unmix. VASP then calculated the cells in r²SCAN+rVV10 at one k-point, without spin. A cell counts as relaxed if no force is over 0.15 eV/Å. A learned potential proposes how the ions follow a strain or a field, and directions in which it slides are pinned. That can leave one cell's modulus a fifth too high. The moduli are Voigt's averages, an upper bound. Neighbours are counted within 1.32 times the cation's usual distance to its three nearest anions, and their means are over the cations. The mean bond length averages each kind of bond's median. The formation energy is from the elements' crystals and molecules, whose runs had their own cutoff and k-meshes, with no correction. The electrons' responses are plain r²SCAN's. The spectrum is of independent electrons on a finer mesh, with the empty bands raised by HSE06's shift. Tauc's line is fitted where α is 30,000 to 200,000 per cm, and no gap is given where it ends well below the cells' lowest transitions. The index is at 633 nm, from ε∞ in a finite field, with that spectrum's dispersion.", "check_against_measurements": {"summary": "Against measurements on dense films and bulk glasses of oxides and oxynitrides, this method's mean error, and its root-mean-square error in a change, were: density 1% low and 5% (45 cases); Young's modulus 18% low and 21% (29 cases); index 1% high and 3% (34 cases); dielectric constant κ 3% low and 37% (76 cases); Tauc gap 13% low and 23% (31 cases, and 1 with no value). Over amorphous materials of all sorts, they were 1% high and 2% for 50 bond lengths, and 1% high and 13% for 53 coordination numbers. No formation energy or thermal conductivity was compared.", "properties": {"density": {"bar": "met", "least_change_taken_as_resolved": "12%"}, "Young's modulus": {"bar": "missed, with an error in a change of 21% (23% among films), against a bar of 11% and 64% for predicting no change", "least_change_taken_as_resolved": "26%"}, "refractive index": {"bar": "missed, with an error in a change of 4.1% among films, against a bar of 3.5% and 19% for predicting no change", "least_change_taken_as_resolved": "7%"}, "dielectric constant κ": {"bar": "missed, with an error in a change of 37% (45% among films), against a bar of 15% and 90% for predicting no change", "least_change_taken_as_resolved": "57%"}, "Tauc gap": {"bar": "missed, with an error in a change of 23%, against a bar of 9% and 39% for predicting no change", "least_change_taken_as_resolved": "26%"}, "mean bond length": {"bar": "missed, with an error in a change of 2.7% among films, against a bar of 2% and 22% for predicting no change", "least_change_taken_as_resolved": "4%"}, "mean coordination number": {"bar": "missed, with an error in a change of 13% (15% among films), against a bar of 10% and 69% for predicting no change", "least_change_taken_as_resolved": "17%"}}}, "atoms_in_the_cell": {"Hf": 24, "O": 68, "Si": 10}, "density_g_per_cm3": 6.952, "youngs_modulus_gpa": 123.759, "mean_coordination": 5.559, "mean_bond_length_angstrom": 2.003, "formation_energy_ev_per_atom": -3.493, "bulk_modulus_gpa": 85.462, "shear_modulus_gpa": 49.164, "failures": [], "structure_from_the_learned_potential": {"cubic_cell_side_angstrom": 11.084, "positions_angstrom": {"Hf": [[0.936, 7.864, 0.117], [4.305, 2.734, 6.028], [10.734, 9.689, 8.46], [9.194, 1.411, 10.09], [7.28, 4.876, 5.725], [4.628, 0.411, 8.493], [6.031, 4.148, 8.927], [1.455, 2.044, 8.42], [0.557, 4.943, 9.922], [3.689, 5.661, 0.893], [8.554, 2.233, 4.061], [9.789, 3.509, 7.396], [8.658, 6.353, 8.723], [0.56, 6.785, 7.059], [1.041, 6.99, 3.473], [3.694, 2.621, 10.917], [0.284, 2.617, 1.452], [1.626, 11.019, 0.191], [5.971, 3.732, 2.352], [8.14, 8.515, 6.486], [6.737, 6.65, 0.711], [0.733, 1.988, 4.727], [7.256, 9.795, 9.85], [2.979, 4.1, 3.687]], "O": [[7.341, 8.413, 0.164], [11.0, 1.049, 11.075], [10.439, 5.349, 7.901], [9.963, 1.265, 5.463], [2.714, 2.393, 4.843], [5.976, 3.682, 6.699], [4.755, 7.387, 0.262], [1.122, 3.474, 3.29], [7.988, 4.46, 7.907], [5.178, 0.924, 6.449], [5.061, 9.82, 10.037], [4.878, 3.352, 4.036], [9.43, 5.106, 10.35], [6.417, 6.324, 4.664], [4.679, 4.479, 10.668], [6.48, 9.621, 6.353], [2.138, 1.717, 1.101], [1.38, 0.204, 4.29], [7.779, 8.286, 8.591], [6.98, 5.856, 9.826], [9.035, 3.705, 5.532], [8.937, 1.635, 7.881], [5.492, 2.097, 1.023], [8.025, 6.517, 6.712], [7.716, 6.948, 2.399], [0.543, 0.31, 8.169], [3.354, 4.732, 5.829], [1.907, 5.518, 7.989], [4.619, 5.343, 8.085], [0.398, 6.276, 5.194], [7.342, 1.584, 2.582], [2.137, 3.425, 9.837], [3.605, 3.771, 1.759], [5.711, 10.969, 4.186], [6.548, 0.122, 8.576], [3.538, 7.909, 9.085], [7.715, 3.03, 9.991], [1.183, 10.189, 1.938], [8.104, 8.373, 4.526], [10.274, 2.042, 3.131], [2.963, 0.791, 9.894], [9.191, 10.532, 9.546], [0.448, 9.602, 10.302], [5.755, 10.624, 1.681], [1.656, 8.699, 4.085], [3.672, 9.976, 7.468], [7.62, 0.862, 5.599], [2.084, 6.231, 10.897], [7.601, 0.498, 0.126], [7.395, 3.879, 3.805], [1.379, 8.626, 7.691], [9.39, 2.795, 0.666], [0.116, 7.39, 1.816], [2.764, 9.089, 0.179], [10.029, 7.946, 7.422], [7.461, 4.574, 1.061], [10.967, 6.996, 9.745], [0.486, 4.372, 0.712], [3.558, 10.124, 3.051], [0.582, 2.82, 6.683], [2.639, 5.99, 2.844], [5.387, 5.64, 2.043], [5.706, 8.478, 3.266], [5.027, 2.367, 9.306], [9.295, 10.235, 6.874], [3.189, 1.967, 7.494], [10.731, 3.003, 9.2], [3.19, 7.252, 6.647]], "Si": [[6.203, 11.028, 5.696], [8.499, 3.981, 11.071], [6.576, 0.89, 1.322], [8.969, 0.677, 6.579], [6.993, 7.512, 3.706], [4.09, 8.594, 10.447], [3.356, 5.674, 7.182], [5.16, 9.974, 3.045], [1.955, 10.116, 3.358], [3.031, 8.548, 7.683]]}}, "structure_relaxed_by_dft": {"cubic_cell_side_angstrom": 11.053, "positions_angstrom": {"Hf": [[0.895, 7.864, 0.114], [4.292, 2.724, 6.011], [10.703, 9.649, 8.432], [9.184, 1.41, 10.054], [7.264, 4.858, 5.713], [4.627, 0.422, 8.473], [6.03, 4.132, 8.909], [1.451, 2.026, 8.41], [0.569, 4.94, 9.887], [3.659, 5.661, 0.899], [8.527, 2.218, 4.058], [9.776, 3.505, 7.368], [8.656, 6.341, 8.708], [0.567, 6.764, 7.019], [0.984, 6.935, 3.444], [3.684, 2.626, 10.895], [0.29, 2.615, 1.457], [1.639, 10.99, 0.203], [5.953, 3.715, 2.341], [8.114, 8.479, 6.471], [6.722, 6.633, 0.72], [0.725, 1.982, 4.717], [7.244, 9.775, 9.825], [2.972, 4.096, 3.683]], "O": [[7.322, 8.397, 0.176], [11.005, 1.074, 11.015], [10.432, 5.337, 7.887], [9.928, 1.259, 5.456], [2.7, 2.393, 4.827], [5.965, 3.66, 6.689], [4.741, 7.367, 0.261], [1.109, 3.476, 3.286], [7.979, 4.441, 7.887], [5.154, 0.919, 6.433], [5.054, 9.809, 10.013], [4.862, 3.34, 4.027], [9.419, 5.092, 10.33], [6.398, 6.317, 4.67], [4.664, 4.48, 10.638], [6.436, 9.567, 6.34], [2.153, 1.711, 1.123], [1.369, 0.188, 4.302], [7.767, 8.26, 8.57], [6.977, 5.836, 9.812], [9.021, 3.695, 5.51], [8.918, 1.639, 7.865], [5.474, 2.093, 1.007], [8.036, 6.484, 6.693], [7.72, 6.895, 2.403], [0.523, 0.306, 8.114], [3.341, 4.721, 5.81], [1.915, 5.514, 7.976], [4.633, 5.347, 8.053], [0.373, 6.206, 5.169], [7.313, 1.587, 2.574], [2.136, 3.426, 9.81], [3.598, 3.765, 1.747], [5.68, 10.925, 4.172], [6.561, 0.128, 8.529], [3.545, 7.9, 9.044], [7.705, 3.017, 9.965], [1.156, 10.148, 1.938], [8.084, 8.371, 4.505], [10.245, 2.025, 3.127], [2.953, 0.797, 9.862], [9.174, 10.5, 9.529], [0.46, 9.605, 10.264], [5.708, 10.599, 1.665], [1.599, 8.636, 4.081], [3.664, 9.97, 7.432], [7.584, 0.849, 5.589], [2.065, 6.251, 10.849], [7.582, 0.495, 0.124], [7.368, 3.864, 3.805], [1.379, 8.602, 7.669], [9.378, 2.784, 0.674], [0.061, 7.36, 1.798], [2.752, 9.065, 0.176], [10.011, 7.921, 7.363], [7.438, 4.551, 1.068], [10.888, 7.012, 9.705], [0.509, 4.366, 0.712], [3.522, 10.052, 3.049], [0.592, 2.816, 6.667], [2.61, 5.98, 2.82], [5.362, 5.629, 2.043], [5.694, 8.438, 3.221], [5.029, 2.358, 9.29], [9.255, 10.197, 6.861], [3.186, 1.975, 7.488], [10.707, 3.003, 9.171], [3.19, 7.241, 6.609]], "Si": [[6.17, 10.977, 5.684], [8.484, 3.969, 11.049], [6.552, 0.884, 1.316], [8.932, 0.671, 6.571], [6.981, 7.489, 3.692], [4.081, 8.577, 10.416], [3.36, 5.668, 7.16], [5.126, 9.931, 3.03], [1.92, 10.059, 3.365], [3.028, 8.539, 7.644]]}}, "run_times": ["melt and quench on the learned potential PET-MAD-S 1.6 (with VASP's single points, to correct its pressure), 6 runs (99 to 102 atoms): 3,940 to 8,646 s each on 4 vCPUs (AMD EPYC, Intel Xeon).", "r²SCAN+rVV10 relaxation in VASP, 6 runs (99 to 102 atoms): 384 to 1,105 s each on 16 vCPUs (AMD EPYC).", "r²SCAN response to a field in VASP, 4 runs (99 to 102 atoms): 1,134 to 2,073 s each on 16 vCPUs (AMD EPYC).", "r²SCAN+rVV10 force constants in VASP, 4 runs (99 to 102 atoms): 495 to 768 s each on 16 vCPUs (AMD EPYC, Intel Xeon).", "r²SCAN+rVV10 elastic constants in VASP, 6 runs (99 to 102 atoms): 846 to 1,437 s each on 16 vCPUs (AMD EPYC).", "HSE06 levels in VASP, 4 runs (99 to 102 atoms): 146 to 284 s each on 16 vCPUs (AMD EPYC, Intel Xeon).", "r²SCAN optical spectrum in VASP, 4 runs (99 to 102 atoms): 409 to 1,078 s each on 16 vCPUs (AMD EPYC, Intel Xeon)."]}